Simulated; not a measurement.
{"formula": "Y6Mg5Bi", "space_group": "Immm", "property": "surface energy and work function", "of": {"face": "(1 0 0)", "termination": "Y6Mg5Bi, with Y6Mg5Bi at 2.70 Å beneath it as cut"}, "method": {"name": "r²SCAN on a slab", "program": "dft", "known_error": "In our r²SCAN tests, work functions were 0.2 eV too low on average and up to 0.7 (37 faces of 16 crystals), and five elements' mean surface energies within 21% of measurement; compounds' are untested."}, "notes": ["The surface stress is rough: in our test on one face of a metal, it went from 0.8 to 1.9 N/m with the mesh and the thickness.", "The cut breaks 16.4 Y–Mg (3.28 to 3.30 Å), 9.8 Y–Y (3.80 to 3.83 Å) and 3.3 Y–Bi (3.30 Å) bonds per nm², for the two new faces together.", "The slab is bare and stoichiometric. A learned potential (PET-OMat) chose its cut and starting positions, from which r²SCAN relaxed it. A reconstruction may have been missed, and no other thickness was tried.", "The values leave out spin–orbit coupling."], "structure": {"cell": {"a": 5.404, "b": 7.518, "c": 16.225}, "sites": [["Y", "4g", 0, 0.2474, 0], ["Y", "8l", 0, 0.2513, 0.3323], ["Mg", "2b", 0, 0.5, 0.5], ["Mg", "4i", 0, 0, 0.1662], ["Mg", "4j", 0.5, 0, 0.3267], ["Bi", "2c", 0.5, 0.5, 0]], "relaxed_in": "r²SCAN", "starting_structure": "a calculated one from the Alexandria database", "slab": {"atoms": 48, "thickness_A": 10.8, "surface_cell": {"a": 7.52, "b": 16.22, "gamma": 90.0}}}, "values": {"surface_energy_J_per_m2": 0.99, "work_function_eV": 3.69, "tensile_surface_stress_averaged_over_directions_N_per_m": 0.5, "outer_atoms_move_out_from_slab_middle_A": {"Y": -0.15, "Mg": {"least": 0.11, "greatest": 0.26}, "Bi": 0.18}}, "ground_state": {"method": "r²SCAN", "program": "dft", "energy_above_hull_meV_per_atom": 36, "magnetic_order": "none"}, "run_times": {"this_property": ["The learned potential PET-OMat, first guess at the structure, which DFT may not use (12 atoms): 12 s on 4 vCPUs (AMD EPYC).", "The learned potential PET-OMat, screening and relaxations of candidate slabs, 3 runs (at most 112 atoms): from 34 s (1 face) to 3.5 min (15 faces) on 16 vCPUs (AMD EPYC), summing to 4.9 min.", "r²SCAN relaxation in a fixed cell, 5 runs (cell with vacuum): from 29 s (24 atoms, 28 k-points, 4 steps) to 76 s (48 atoms, 21 k-points, 6 steps) on 16 vCPUs, summing to 4.4 min.", "r²SCAN single point, 9 runs: from 24 s (12 atoms, 600 k-points) to 1.8 min (48 atoms, 32 k-points, cell with vacuum) on 16 vCPUs, summing to 8.9 min.", "Together these used 4.8 vCPU-hours.", "These runs were for 5 cuts of its faces together."]}}